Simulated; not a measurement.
{"formula": "Ga2O3", "space_group": "Ia-3", "property": "band gap", "method": {"name": "HSE06, without phonons or spin–orbit coupling, but for the values that name the coupling", "program": "dft", "known_error": "In our tests on crystals other than halides to which it gave 4 to 6 eV, HSE06 missed 14 measured band gaps by 0.4 eV on average, nearly always too narrow, and 28 edges of absorption by as much, either way."}, "notes": ["HSE06's band edges were sought on its k-mesh, at points where the ground state's bands lie at or near their edges, and where its own levels pointed to a narrower gap. So a place that symmetry doesn't fix is usually taken from those bands, and is only rough.", "Coordinates of k are in the reciprocal axes of the conventional cell."], "caution": "The crystal's structure or ground state is in some doubt; see the notes after the results.", "values": {"band_gap_eV": 4.32, "gap_type": "indirect", "valence_top_at": "near k = (0.4, 0.4, 0)", "conduction_bottom_at": "Γ", "least_direct_gap_eV": 4.44, "least_direct_gap_at": "Γ", "band_gap_with_spin_orbit_eV": 4.32}, "measured": ["Measured on Ga2O3 (C2/m): band gap 4.9 eV (direct).", "Measured on Ga2O3 (β, C2/m): band gap 5.0 eV.", "Measured on Ga2O3 (β, monoclinic, C2/m): smallest direct gap 4.76 eV.", "Measured on Ga2O3 (β, C2/m): smallest direct gap 4.9 eV (ARPES)."], "structure": {"cell": {"a": 9.264}, "sites": [["Ga", "8a", 0, 0, 0], ["Ga", "24d", 0.286, 0, 0.25], ["O", "48e", 0.0919, 0.1394, 0.6349]], "relaxed_in": "r²SCAN", "starting_structure": "a calculated one from the Open Quantum Materials Database"}, "ground_state": {"method": "r²SCAN", "program": "dft", "energy_above_hull_meV_per_atom": 34, "band_gap_eV": 3.26, "magnetic_order": "none"}, "notes_on_the_results": {"notes": ["Spin–orbit coupling doesn't change the gap in r²SCAN on this structure, and so is taken not to change HSE06's.", "The remaining notes are on the crystal's structure and ground state.", "The crystal lies 34 meV per atom above another structure of this formula, a measured one (COD 2004987) in space group C2/m."]}, "run_times": {"this_property": ["HSE06 single point with band energies (40 atoms, 3×3×3 k-mesh, bands at 4 k-points): 27 s on 16 vCPUs (AMD EPYC).", "r²SCAN+SOC single point with band energies (40 atoms, 3×3×3 k-mesh, with a search for the band edges over many further k-points): 19 s on 16 vCPUs (AMD EPYC).", "Together these used 12 vCPU-minutes.", "Of these, the runs added for a study of the band edges with spin–orbit coupling (methods run: r²SCAN+SOC) used 5.1 vCPU-minutes.", "A calculation may also rest on runs that weren't added for it."]}}